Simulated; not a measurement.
{"subject": "a clean grain boundary", "material": "Ru (hcp)", "boundary": "(31-43) twin boundary", "method": "Plane-wave PAW DFT in our DFT code, at 0 K, without vibrations or spin–orbit coupling. The cell is a periodic bicrystal of 80 atoms, with two equivalent boundaries about 12 Å apart. r²SCAN relaxed its atoms (to 0.01 eV/Å, from a shaken start in place of the program's test for saddles) and its third vector, with the other two held at r²SCAN's bulk lattice. The boundary's energy is the bicrystal's excess over the perfect crystal, on the same k-points in the plane. The work of separation is the energy to part one boundary into two faces in the same repeat, so it has no plastic work and no larger reconstruction. The faces are as the cut leaves them, and may keep part of the boundary. r²SCAN relaxed the faces on a coarser mesh, and their energy is on the bicrystal's. The values in PBEsol and RPBE are single points on r²SCAN's structures, scaled evenly to each method's own bulk volume. The bicrystal's mesh has 74 k-points, a Gaussian smearing of 0.15 eV is extrapolated to none, and the smooth cutoff's middle is 450 eV in r²SCAN, 450 eV in PBEsol and 450 eV in RPBE. The search for lower electronic states was on for these energies.", "search": "Potentials only proposed the structures. 680 trials, many with annealing, varied the grains' slide and the boundary's number of atoms, in repeats of up to 2 coincidence cells. Most ran on the learned potential NEP89, and the learned potential PET-MAD ranked the best. The first two searches, which were independent, ended on the same energy. r²SCAN relaxed 4 candidates, and this is the lowest that ended soundly, or the simplest within 0.003 J/m² plus 0.7% of it. The cut is the weakest that the potential found among 75 flat and wavy ones, with the two weakest compared in r²SCAN.", "lab_check": "This sort missed its lab check, of clean boundaries in metals. The median of three of our higher-energy boundaries stood for a polycrystal. The energies were measured hot, and ours are at 0 K. Works of separation are unchecked.", "our_tests": "These are of samples from all our crystals. Of 62 boundaries searched again, about three times as long and from other seeds, 4 fell by 3 to 5% in energy and no other by over 1%. In 30, grains 1.7 times as thick changed the energy by 1.3% on average (at most 6.5%), and the excess volume by 0.03 Å (10% of its mean). Relaxing 13 again, with no symmetry and the program's own tolerances and test for saddles, left 12 within 0.5%, while one grain of the other transformed. On six, VASP's r²SCAN was within 3% of our DFT code's in the work of separation, and in the energy within 4%, or 0.003 J/m² for a twin of 0.02.", "geometry": {"relation": "The upper grain is the lower one turned by 180° about the boundary's normal.", "disorientation_deg": 56, "lower_grain's_directions": {"x": "[2-1-1-3]"}, "r²SCAN_lattice_constants_A": [2.704, 2.704, 4.262], "in_series": ["twins by 180° about the boundary's normal"]}, "boundary_energy_J_m2": {"r²SCAN": 2.057, "PBEsol": 2.198, "RPBE": 1.88}, "work_of_separation_J_m2": {"r²SCAN": 4.78, "PBEsol": 5.11, "RPBE": 3.96}, "agreement": "The methods agree on the sign of the boundary's energy, and span 15% of r²SCAN's value. The methods agree on the sign of the work of separation, and span 24% of r²SCAN's value.", "r²SCAN_form": {"about": "A bond joins atoms within 3.24 Å. An atom is disturbed if its nearest shells, of twelve or more atoms, lie, as a root mean square, over a tenth of the shortest bond from their places in either grain. A hole's radius is the distance from its middle to the nearest nucleus. Counts are for one boundary.", "excess_volume_A3_per_A2": 0.28, "repeat_in_coincidence_cells": 1, "repeat's_area_A2": 45.7, "the_boundary's_plane_is": "a mirror", "disturbed_atoms_per_nm2": 26.3, "net_bonds_missing_per_nm2": 13.1, "bonds_cut_in_separation_per_nm2": 46.0, "shortest_distances_A": {"bicrystal": {"Ru–Ru": 2.29}, "bulk": {"Ru–Ru": 2.64}}, "roomiest_hole's_radius_A": {"bicrystal": 2.14, "bulk": 1.89}}, "r²SCAN_sites": {"about": "The 12 most disturbed of the boundary's unlike sites, and then the bulk's.", "columns": ["element", "height_over_the_boundary_A", "in_each_repeat", "bonds", "shortest_bond_A", "mean_bond_A", "voronoi_volume_A3", "bader_charge_e"], "rows": [["Ru", 0.0, 1, 10, 2.55, 2.59, 13.4, -0.03], ["Ru", 0.0, 1, 14, 2.68, 2.91, 16.5, 0.01], ["Ru", 0.0, 1, 10, 2.55, 2.6, 13.6, -0.02], ["Ru", 1.15, 2, 10, 2.29, 2.63, 13.8, -0.02], ["Ru", 1.19, 2, 10, 2.38, 2.63, 14.1, -0.02], ["Ru", 0.0, 1, 14, 2.61, 2.83, 15.2, -0.01], ["Ru", 1.54, 2, 11, 2.57, 2.71, 15.0, 0.01], ["Ru", 1.65, 2, 11, 2.55, 2.67, 14.3, 0.03], ["Ru", 2.24, 2, 12, 2.56, 2.7, 13.8, -0.01], ["Ru", 2.67, 2, 12, 2.56, 2.73, 14.2, 0.01], ["Ru", 2.85, 2, 12, 2.54, 2.69, 13.6, 0.01], ["Ru", 2.2, 2, 12, 2.55, 2.67, 13.4, -0.01], ["Ru", "bulk", null, 12, 2.64, 2.67, 13.5, 0.0]]}, "r²SCAN_other_forms": [{"repeat_in_coincidence_cells": 1, "boundary_energy_J_m2": 2.107, "excess_volume_A3_per_A2": 0.29}, {"repeat_in_coincidence_cells": 1, "boundary_energy_J_m2": 2.12, "excess_volume_A3_per_A2": 0.27}], "r²SCAN_structure": {"about": "The relaxed bicrystal, in Cartesian Å. One boundary lies at z = 12.10, and the other at about 0.", "cell": [[5.048, 0.0, 0.0], [1.426, 9.052, 0.0], [0.0, 0.0, 24.19]], "atoms": ["Ru 4.50 4.07 0.00", "Ru 5.19 1.45 0.00", "Ru 2.67 2.10 0.00", "Ru 4.90 8.61 0.00", "Ru 1.97 4.61 1.15", "Ru 3.78 6.50 1.19", "Ru 1.28 7.13 1.54", "Ru 1.60 0.09 1.65", "Ru 4.12 0.67 2.20", "Ru 0.89 2.57 2.24", "Ru 3.44 3.17 2.67", "Ru 5.21 5.14 2.85", "Ru 2.68 5.72 3.41", "Ru 4.49 7.65 3.44", "Ru 1.96 8.25 3.91", "Ru 2.32 1.15 3.99", "Ru 4.85 1.75 4.53", "Ru 1.63 3.66 4.62", "Ru 4.15 4.27 5.11", "Ru 5.92 6.21 5.21", "Ru 3.41 6.82 5.71", "Ru 5.22 8.75 5.81", "Ru 1.26 0.30 6.28", "Ru 3.07 2.23 6.38", "Ru 0.56 2.84 6.88", "Ru 2.33 4.78 6.98", "Ru 4.84 5.39 7.48", "Ru 1.62 7.30 7.57", "Ru 4.15 7.90 8.10", "Ru 4.51 0.80 8.18", "Ru 1.98 1.41 8.65", "Ru 3.79 3.33 8.68", "Ru 1.27 3.91 9.24", "Ru 3.04 5.88 9.43", "Ru 5.58 6.49 9.86", "Ru 2.36 8.38 9.89", "Ru 4.87 8.96 10.45", "Ru 5.19 1.92 10.56", "Ru 2.70 2.55 10.90", "Ru 4.51 4.44 10.95", "Ru 1.29 7.60 12.10", "Ru 3.81 6.95 12.10", "Ru 1.57 0.44 12.10", "Ru 1.98 4.98 12.10", "Ru 4.51 4.44 13.24", "Ru 2.70 2.55 13.29", "Ru 5.19 1.92 13.63", "Ru 4.87 8.96 13.74", "Ru 2.36 8.38 14.30", "Ru 5.58 6.49 14.33", "Ru 3.04 5.88 14.76", "Ru 1.27 3.91 14.95", "Ru 3.79 3.33 15.51", "Ru 1.98 1.41 15.54", "Ru 4.51 0.80 16.01", "Ru 4.15 7.90 16.09", "Ru 1.62 7.30 16.62", "Ru 4.84 5.39 16.71", "Ru 2.33 4.78 17.21", "Ru 0.56 2.84 17.31", "Ru 3.07 2.23 17.81", "Ru 1.26 0.30 17.91", "Ru 5.22 8.75 18.38", "Ru 3.41 6.82 18.48", "Ru 5.92 6.21 18.98", "Ru 4.15 4.27 19.08", "Ru 1.63 3.66 19.57", "Ru 4.85 1.75 19.66", "Ru 2.32 1.15 20.20", "Ru 1.96 8.25 20.28", "Ru 4.49 7.65 20.75", "Ru 2.68 5.72 20.78", "Ru 5.21 5.14 21.34", "Ru 3.44 3.17 21.52", "Ru 0.89 2.57 21.95", "Ru 4.12 0.67 21.99", "Ru 1.60 0.09 22.54", "Ru 1.28 7.13 22.65", "Ru 3.78 6.50 23.00", "Ru 1.97 4.61 23.04"]}, "notes_on_the_results": {"doubts": ["In r²SCAN the cleaved cell is spin-polarised."]}, "run_times": ["search for the boundary's low forms, on the learned potential NEP89 (in LAMMPS) and the learned potential PET-MAD, 2 runs: 310 to 424 s each on 16 vCPUs (AMD EPYC).", "r²SCAN relaxation of the bulk, in our DFT code (2 atoms): 21 s on 16 vCPUs (AMD EPYC).", "r²SCAN relaxation of one form of the boundary, with single points of it and of the perfect crystal, in our DFT code, 3 runs (80 atoms): 412 to 486 s each on 16 vCPUs (AMD EPYC).", "r²SCAN relaxation of one form of the boundary, with single points of it and of the perfect crystal, in our DFT code (166 atoms): 823 s on 32 vCPUs (AMD EPYC).", "r²SCAN single points of the bicrystal and the perfect crystal, in our DFT code, 3 runs (80 atoms): 1,159 to 1,989 s each on 16 vCPUs (AMD EPYC).", "search for the weakest cut, on the learned potential PET-MAD (80 atoms): 101 s on 16 vCPUs (AMD EPYC).", "r²SCAN relaxation and single point of the cleaved cell, in our DFT code, 2 runs (80 atoms): 2,905 to 3,123 s each on 16 vCPUs (AMD EPYC).", "PBEsol relaxation of the bulk, in our DFT code (2 atoms): 17 s on 16 vCPUs (AMD EPYC).", "PBEsol single points of the bicrystal and the perfect crystal, in our DFT code (80 atoms): 573 s on 16 vCPUs (AMD EPYC).", "PBEsol single point of the cleaved cell, in our DFT code (80 atoms): 620 s on 16 vCPUs (AMD EPYC).", "RPBE relaxation of the bulk, in our DFT code (2 atoms): 17 s on 16 vCPUs (AMD EPYC).", "RPBE single points of the bicrystal and the perfect crystal, in our DFT code (80 atoms): 571 s on 16 vCPUs (AMD EPYC).", "RPBE single point of the cleaved cell, in our DFT code (80 atoms): 711 s on 16 vCPUs (AMD EPYC)."]}